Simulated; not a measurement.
{"material": "amorphous SiO₂/largely crystalline HfO₂ with an oxide layer of 75% Ge and 25% Ba", "family": "dipole layers between amorphous silica and largely crystalline hafnia", "design": {"dopant": "Ba", "codopant": "Ge", "share": 75}, "added_cations_1e14_per_cm2": {"Ba": 1.81, "Ge": 5.44}, "method": "Learned potentials made this structure. NEP89 quenched the two films, and PET-MAD relaxed them, and then, with every mass set to 25 u, melted the middle of the stack at 5000 K, held it at 3200 K for 4.5 ps, cooled it to 1400 K in 9 ps and then to 100 K, and relaxed it. r²SCAN at 500 eV (PAW, Γ point, dipole correction) then relaxed it for up to 12 steps, towards 0.12 eV/Å. Atoms tagged 0 stayed where the potentials put them, and those tagged 2 moved as one body. The undoped stacks' and crystalline oxides' values were calculated beforehand in the DFT code, with the same PAW files. A threshold shift is the vacuum step of a blank, which is the same stack with a layer of HfO₂, less this stack's.", "check_against_measurements": "This method missed its check: for six elements, differences between mean shifts were 0.32 V off, where 0.25 was allowed and predicting no change gives 0.44. That supports a large change's direction, and not its size. The other quantities are unchecked. No measured shift was compared for Ba. No measured shift was compared for Ge.", "limits": "There is no silicon channel, gate metal or fixed charge, and the layer was put at the interface by hand. The potentials have no explicit long-range electrostatics. PET-MAD's energies favour large dipoles more than r²SCAN's do, so it probably exaggerates differences between layers. The slab's free faces can set its gap. The melt's height is fixed by an assumed volume for each oxide, which the added thickness mostly repeats.", "note": "This is one small glass. Its step scatters from glass to glass by 0.6 to 1.2 V, depending on the layer, so only the mean of many is a prediction. A state's shares are as the DFT code divides it among the atoms, and another division would give other shares.", "zero_of_the_shifts": "The blank only adds HfO₂ to HfO₂, which should shift nothing, yet its vacuum step lies 0.26 ± 0.05 V from that of the stack with no layer, for an unknown cause. So the zero of these shifts is unsure by about that much, and those from the blank were mostly more negative than the measured ones.", "threshold_shift_of_all_cells_V": {"mean": -0.513, "standard_error": 0.077, "cells": 126, "mean_from_the_stack_with_no_layer": -0.243}, "r2SCAN": {"vacuum_step_hafnia_less_silica_eV": -1.79, "slab_gap_eV": 3.183, "highest_filled_state_shares": {"Si": 0.04, "O": 0.95, "Hf": 0.0, "Ge": 0.01, "Ba": 0.01}, "lowest_empty_state_shares": {"Si": 0.0, "O": 0.53, "Hf": 0.22, "Ge": 0.24, "Ba": 0.01}, "threshold_shift_V": -0.185, "largest_force_left_eV_per_angstrom": 0.099, "dopants": {"Ba": {"effective_coordination_number": 6.09, "oxygen_bond_angstrom": 2.775, "share_of_its_oxygens_on_Si": 0.62, "share_of_its_oxygens_on_Hf": 0.38}, "Ge": {"effective_coordination_number": 4.07, "oxygen_bond_angstrom": 1.771, "share_of_its_oxygens_on_Si": 0.23, "share_of_its_oxygens_on_Hf": 0.64}}, "Si_O_Si_bridges": 44, "oxygens_on_one_Si": 9, "O_O_bonds": 0}, "structure_from_the_learned_potentials": {"cell_angstrom": [10.5, 10.5, 29.0], "elements": "Si Si O O O Si O Si Si O O Si O O Si O O O O O O Si O O Si Si Si Si O O O Si O O O O Si O Si O O O O O Si O O O Si O O Si O Si O O Si O O O Si O Si O O O O O Si O Si O O O O Hf O Hf O Hf O O Hf O Hf Hf O O Hf O O O Hf O Hf O Hf O O O Hf O Hf O Hf Hf O Hf O O O O O O O O O O O O Hf O O O O Hf Hf O O Hf O O O Hf Hf Hf O Hf O O Hf O O O O Ge O Ge O O Ba Ge O O O O Ba Ge O O O O O O Ge Ge", "tags": "0110110001000111101101101011110110011101111111001001001110100000110001002121111122221222211212122111112211122121112121212212121212222122211122111111111111111111111111", "positions_angstrom": [[5.265, 9.789, 6.136], [7.579, 5.74, 9.154], [10.483, 3.737, 11.382], [4.364, 3.748, 6.54], [8.618, 5.161, 10.244], [1.308, 3.12, 15.312], [2.082, 4.79, 7.191], [4.171, 7.804, 8.149], [0.012, 1.104, 6.862], [4.098, 10.044, 11.655], [4.382, 6.175, 7.868], [0.307, 8.926, 5.871], [2.952, 1.602, 7.346], [9.85, 1.41, 12.538], [9.633, 7.98, 11.259], [9.164, 3.753, 13.65], [6.569, 4.387, 14.33], [5.263, 8.869, 7.513], [8.866, 2.468, 9.741], [10.023, 9.379, 12.005], [6.665, 4.502, 8.661], [4.126, 8.421, 11.326], [1.798, 2.924, 9.083], [0.81, 10.486, 5.974], [0.206, 0.056, 12.883], [8.231, 9.89, 6.108], [1.69, 6.533, 12.211], [6.771, 6.903, 11.564], [2.338, 5.07, 11.8], [1.712, 0.261, 12.34], [0.596, 0.721, 8.361], [6.163, 3.92, 12.641], [1.128, 2.932, 13.701], [3.448, 6.298, 5.5], [4.139, 8.991, 5.21], [5.505, 7.854, 11.973], [2.949, 0.699, 11.415], [6.259, 3.234, 10.973], [2.056, 1.378, 8.679], [1.191, 6.603, 13.753], [9.326, 8.332, 9.694], [0.221, 10.297, 14.467], [6.67, 6.838, 9.935], [4.507, 4.121, 12.802], [9.575, 3.848, 9.992], [3.191, 2.298, 11.611], [1.498, 8.148, 5.08], [10.365, 4.466, 8.667], [10.281, 2.983, 12.782], [6.758, 9.815, 5.449], [2.825, 8.132, 7.29], [5.611, 3.619, 9.55], [8.307, 6.558, 7.96], [2.994, 7.885, 5.683], [4.039, 8.125, 9.724], [2.71, 0.492, 9.824], [3.482, 3.926, 11.53], [8.932, 0.849, 6.499], [0.386, 6.949, 11.321], [9.318, 9.075, 5.182], [3.603, 5.219, 6.76], [0.397, 2.699, 6.752], [4.455, 2.186, 7.147], [5.073, 0.924, 6.31], [4.174, 4.261, 10.072], [2.872, 7.656, 12.023], [5.297, 2.321, 8.546], [10.45, 8.149, 7.289], [1.056, 3.74, 7.861], [6.606, 5.444, 12.161], [9.045, 8.014, 8.119], [8.076, 9.159, 7.541], [2.158, 5.653, 23.86], [4.362, 1.62, 17.892], [9.154, 5.653, 23.857], [9.114, 8.511, 18.328], [9.909, 0.331, 17.62], [2.402, 8.336, 17.995], [7.451, 7.226, 17.895], [7.527, 0.702, 19.765], [9.147, 2.843, 23.916], [2.153, 0.402, 23.866], [0.405, 1.694, 23.494], [0.409, 0.441, 21.911], [9.498, 2.407, 17.721], [9.16, 9.532, 22.397], [9.159, 0.404, 23.868], [0.404, 3.167, 22.108], [3.906, 6.943, 23.493], [7.796, 1.767, 15.362], [5.716, 7.05, 20.102], [5.655, 8.092, 23.92], [7.45, 5.917, 19.882], [5.651, 0.402, 23.853], [0.322, 6.549, 15.557], [7.414, 0.435, 21.91], [2.157, 4.28, 22.389], [9.515, 1.709, 19.66], [9.918, 6.196, 17.743], [5.68, 1.746, 19.998], [5.782, 3.198, 18.526], [5.674, 9.742, 20.252], [9.151, 4.278, 22.391], [7.392, 5.689, 21.91], [0.191, 5.732, 19.696], [4.002, 0.496, 19.689], [7.494, 2.117, 18.241], [5.649, 4.282, 22.393], [2.158, 2.845, 23.917], [9.078, 4.597, 20.267], [2.156, 8.095, 23.918], [9.128, 7.125, 19.933], [2.122, 1.691, 19.439], [2.069, 4.497, 20.341], [7.41, 8.413, 22.108], [9.123, 9.772, 20.225], [5.651, 5.65, 23.871], [1.938, 10.01, 16.828], [3.894, 0.433, 21.905], [2.316, 9.846, 20.264], [5.656, 9.524, 22.389], [5.648, 2.843, 23.917], [7.162, 4.847, 18.154], [3.907, 8.409, 22.1], [7.382, 9.715, 18.339], [3.901, 1.693, 23.486], [3.902, 5.862, 19.712], [3.903, 3.157, 22.092], [5.637, 4.51, 20.171], [7.405, 6.942, 23.494], [0.409, 8.413, 22.098], [0.41, 5.69, 21.906], [7.398, 3.163, 22.098], [0.454, 0.176, 19.757], [0.409, 6.946, 23.488], [2.157, 9.531, 22.391], [3.91, 5.686, 21.909], [5.757, 8.414, 18.652], [8.759, 6.271, 15.424], [2.9, 2.807, 15.617], [7.401, 1.696, 23.489], [9.161, 8.093, 23.92], [1.996, 7.198, 16.453], [3.604, 4.178, 18.422], [5.393, 3.469, 16.51], [8.305, 5.687, 16.992], [0.368, 2.128, 16.173], [2.115, 3.365, 18.983], [9.978, 8.53, 16.376], [4.28, 7.002, 18.026], [3.945, 5.446, 15.4], [7.943, 3.463, 14.865], [4.106, 9.515, 18.273], [0.502, 3.822, 18.436], [8.698, 3.928, 16.444], [0.552, 8.827, 18.826], [7.584, 0.737, 10.908], [4.394, 2.059, 16.18], [5.048, 0.919, 15.051], [1.116, 4.678, 15.702], [2.071, 6.786, 19.442], [6.677, 2.352, 13.044], [7.126, 10.182, 13.297], [8.229, 7.531, 11.938], [6.642, 0.988, 14.21], [0.334, 10.109, 16.202]]}, "structure_after_r2SCAN": {"cell_angstrom": [10.5, 10.5, 29.0], "elements": "Si Si O O O Si O Si Si O O Si O O Si O O O O O O Si O O Si Si Si Si O O O Si O O O O Si O Si O O O O O Si O O O Si O O Si O Si O O Si O O O Si O Si O O O O O Si O Si O O O O Hf O Hf O Hf O O Hf O Hf Hf O O Hf O O O Hf O Hf O Hf O O O Hf O Hf O Hf Hf O Hf O O O O O O O O O O O O Hf O O O O Hf Hf O O Hf O O O Hf Hf Hf O Hf O O Hf O O O O Ge O Ge O O Ba Ge O O O O Ba Ge O O O O O O Ge Ge", "tags": "0110110001000111101101101011110110011101111111001001001110100000110001002121111122221222211212122111112211122121112121212212121212222122211122111111111111111111111111", "positions_angstrom": [[5.265, 9.789, 6.136], [7.594, 5.725, 9.147], [10.537, 3.636, 11.282], [4.364, 3.748, 6.54], [8.621, 5.117, 10.235], [1.515, 2.934, 15.127], [2.082, 4.79, 7.191], [4.171, 7.804, 8.149], [0.012, 1.104, 6.862], [4.188, 10.006, 11.616], [4.382, 6.175, 7.868], [0.307, 8.926, 5.871], [2.952, 1.602, 7.346], [9.923, 1.265, 12.384], [9.681, 7.867, 11.212], [9.244, 3.568, 13.526], [6.723, 4.265, 14.245], [5.263, 8.869, 7.513], [8.856, 2.443, 9.644], [10.13, 9.221, 11.976], [6.665, 4.502, 8.661], [4.19, 8.38, 11.316], [1.801, 2.922, 9.083], [0.81, 10.486, 5.974], [0.289, -0.064, 12.785], [8.231, 9.89, 6.108], [1.747, 6.473, 12.099], [6.815, 6.838, 11.564], [2.391, 4.998, 11.771], [1.798, 0.157, 12.273], [0.596, 0.721, 8.361], [6.224, 3.816, 12.594], [1.231, 2.755, 13.536], [3.448, 6.298, 5.5], [4.139, 8.991, 5.21], [5.56, 7.808, 11.969], [3.022, 0.638, 11.363], [6.322, 3.169, 10.944], [2.056, 1.378, 8.679], [1.21, 6.553, 13.618], [9.315, 8.323, 9.689], [0.308, 10.205, 14.369], [6.702, 6.826, 9.936], [4.568, 4.017, 12.791], [9.572, 3.806, 9.949], [3.261, 2.232, 11.57], [1.498, 8.148, 5.08], [10.365, 4.466, 8.667], [10.364, 2.828, 12.651], [6.758, 9.815, 5.449], [2.825, 8.132, 7.29], [5.648, 3.593, 9.544], [8.307, 6.558, 7.96], [2.994, 7.885, 5.683], [4.086, 8.118, 9.717], [2.753, 0.464, 9.777], [3.537, 3.859, 11.519], [8.932, 0.849, 6.499], [0.451, 6.846, 11.176], [9.318, 9.075, 5.182], [3.603, 5.219, 6.76], [0.397, 2.699, 6.752], [4.455, 2.186, 7.147], [5.073, 0.924, 6.31], [4.228, 4.234, 10.077], [2.918, 7.608, 11.966], [5.297, 2.321, 8.546], [10.45, 8.149, 7.289], [1.056, 3.74, 7.861], [6.608, 5.372, 12.129], [9.045, 8.014, 8.119], [8.076, 9.159, 7.541], [2.405, 5.396, 23.64], [4.554, 1.372, 17.711], [9.401, 5.395, 23.637], [9.334, 8.282, 18.152], [10.146, 0.123, 17.448], [2.634, 8.108, 17.827], [7.68, 6.996, 17.719], [7.77, 0.468, 19.558], [9.394, 2.586, 23.696], [2.4, 0.145, 23.646], [0.652, 1.437, 23.274], [0.656, 0.183, 21.691], [9.742, 2.209, 17.551], [9.408, 9.274, 22.177], [9.406, 0.146, 23.648], [0.651, 2.91, 21.888], [4.153, 6.685, 23.273], [7.939, 1.534, 15.202], [5.957, 6.809, 19.905], [5.902, 7.835, 23.7], [7.684, 5.669, 19.667], [5.898, 0.145, 23.633], [0.489, 6.347, 15.426], [7.661, 0.178, 21.69], [2.404, 4.023, 22.169], [9.761, 1.475, 19.48], [10.11, 5.941, 17.565], [5.913, 1.496, 19.793], [6.012, 2.932, 18.311], [5.916, 9.493, 20.045], [9.398, 4.02, 22.171], [7.639, 5.432, 21.691], [0.43, 5.5, 19.489], [4.24, 0.244, 19.472], [7.739, 1.9, 18.071], [5.896, 4.025, 22.173], [2.405, 2.587, 23.697], [9.31, 4.346, 20.037], [2.403, 7.837, 23.699], [9.357, 6.881, 19.749], [2.345, 1.453, 19.216], [2.344, 4.235, 20.129], [7.657, 8.156, 21.888], [9.362, 9.532, 20.012], [5.898, 5.393, 23.651], [2.156, 9.774, 16.651], [4.141, 0.176, 21.685], [2.558, 9.594, 20.038], [5.904, 9.267, 22.17], [5.896, 2.585, 23.697], [7.303, 4.637, 17.925], [4.154, 8.152, 21.88], [7.61, 9.493, 18.137], [4.148, 1.436, 23.267], [4.152, 5.613, 19.506], [4.15, 2.9, 21.872], [5.867, 4.252, 19.965], [7.652, 6.685, 23.275], [0.656, 8.156, 21.878], [0.657, 5.433, 21.686], [7.646, 2.905, 21.878], [0.695, -0.057, 19.539], [0.656, 6.689, 23.269], [2.405, 9.273, 22.171], [4.157, 5.429, 21.689], [5.994, 8.175, 18.45], [8.924, 6.078, 15.251], [3.101, 2.567, 15.401], [7.648, 1.439, 23.269], [9.408, 7.835, 23.7], [2.183, 6.96, 16.323], [3.84, 3.954, 18.18], [5.621, 3.137, 16.299], [8.491, 5.459, 16.798], [0.6, 1.965, 16.035], [2.359, 3.129, 18.753], [10.185, 8.305, 16.209], [4.518, 6.752, 17.829], [4.167, 5.239, 15.37], [8.044, 3.239, 14.744], [4.355, 9.274, 18.061], [0.746, 3.617, 18.246], [8.9, 3.697, 16.281], [0.776, 8.578, 18.632], [7.628, 0.642, 10.729], [4.558, 1.772, 15.986], [5.208, 0.575, 14.923], [1.375, 4.498, 15.498], [2.312, 6.546, 19.272], [6.684, 2.209, 12.985], [7.285, 10.011, 13.089], [8.302, 7.403, 11.927], [6.775, 0.769, 14.052], [0.542, 9.879, 16.051]]}, "run_times": ["melt and quench of 2 cells with the learned potential PET-MAD, 64 runs (166 atoms): 2,185 to 6,612 s each on 4 vCPUs (AMD EPYC, Intel Xeon).", "r²SCAN relaxation, 128 runs (166 atoms): 106 to 1,053 s each on 16 vCPUs (AMD EPYC, Intel Xeon).", "HSE06 single point, 4 runs (166 atoms): 388 to 528 s each on 16 vCPUs (AMD EPYC)."]}